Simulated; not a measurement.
{"formula": "BaSrCoO4", "space_group": "P2_1/m", "property": "infrared spectrum", "method": {"name": "r²SCAN+U (U = 2.3 eV on Co), from the harmonic vibrations at Γ and the Born charges, with those charges from Berry phases, and with the electronic permittivity in HSE06", "program": "dft", "known_error": "In our tests of r²SCAN on 200 measured infrared and Raman lines of 41 crystals, half of the frequencies were within 1.6% and nine in ten within 7%, soft ones worst, but no intensity was compared with a measurement; none of those tests was on a magnet."}, "notes": ["In our tests HSE06's electronic permittivity was 5% below the measured one in MnO, and 7 to 25% below PBEsol+U's in four oxides.", "By symmetry, the optical modes are 13Ag + 8Bg, seen in Raman spectra alone; and 7Au + 11Bu, seen in infrared spectra alone.", "Only a few kinds of bond are examined in naming a mode's motion, so it may also stretch others.", "The magnetic order has less symmetry than the atoms, and the modes are averaged over its domains, so any splitting that it causes is left out.", "The lines are at their harmonic, transverse frequencies, and a negative one is imaginary. Stability away from Γ wasn't calculated. Intensities are areas, averaged over directions and for a mole of the formula as it's written. A relative one has the largest as 100, and is null where symmetry forbids the line. Brackets give the direction of the field that is absorbed. Only the main shares of the kinetic energy are given.", "The remaining notes are on the crystal's structure and ground state.", "In our tests on oxides, the gap in r²SCAN with a U missed measured ones by 0.5 eV on average, and was about as often too wide as too narrow.", "r²SCAN+U can choose the wrong magnetic order, or give one to a crystal that really has none."], "caution": "Some of these results are doubtful; see the notes after them.", "values": {"infrared_active_lines": 18, "strongest_line_cm-1": null, "as_calculated_for_the_unstable_structure": {"strongest_line_cm-1": 643, "its_intensity_km_per_mol": 669, "total_intensity_km_per_mol": 3180, "highest_polar_longitudinal_frequency_cm-1": 731, "lines": [{"frequency_cm-1": -48, "symmetry": "Au (∥ b)", "relative_intensity": 12, "raman_active": false, "kinetic_energy": "O 49%, Sr 44%"}, {"frequency_cm-1": 75, "symmetry": "Bg", "relative_intensity": null, "raman_active": true, "kinetic_energy": "Sr 38%, Ba 36%, O 26%"}, {"frequency_cm-1": 76, "symmetry": "Au (∥ b)", "relative_intensity": 16, "raman_active": false, "kinetic_energy": "Ba 50%, O 34%"}, {"frequency_cm-1": 78, "symmetry": "Ag", "relative_intensity": null, "raman_active": true, "kinetic_energy": "Ba 89%"}, {"frequency_cm-1": 85, "symmetry": "Bu (⊥ b)", "relative_intensity": 6, "raman_active": false, "kinetic_energy": "Ba 59%, Sr 26%"}, {"frequency_cm-1": 88, "symmetry": "Bg", "relative_intensity": null, "raman_active": true, "kinetic_energy": "Ba 53%, Sr 32%"}, {"frequency_cm-1": 92, "symmetry": "Ag", "relative_intensity": null, "raman_active": true, "kinetic_energy": "Ba 65%, Sr 31%"}, {"frequency_cm-1": 112, "symmetry": "Ag", "relative_intensity": null, "raman_active": true, "kinetic_energy": "Sr 58%, Co 22%, O 16%"}, {"frequency_cm-1": 132, "symmetry": "Bg", "relative_intensity": null, "raman_active": true, "kinetic_energy": "Co 49%, O 48%", "motion": "shifts CoO₄ groups"}, {"frequency_cm-1": 146, "symmetry": "Ag", "relative_intensity": null, "raman_active": true, "kinetic_energy": "Sr 41%, Ba 33%"}, {"frequency_cm-1": 152, "symmetry": "Bu (⊥ b)", "relative_intensity": 35, "raman_active": false, "kinetic_energy": "Ba 58%, O 19%, Co 17%"}, {"frequency_cm-1": 159, "symmetry": "Au (∥ b)", "relative_intensity": 0, "raman_active": false, "kinetic_energy": "O 90%", "motion": "turns CoO₄ groups"}, {"frequency_cm-1": 163, "symmetry": "Bg", "relative_intensity": null, "raman_active": true, "kinetic_energy": "O 78%", "motion": "turns CoO₄ groups"}, {"frequency_cm-1": 170, "symmetry": "Ag", "relative_intensity": null, "raman_active": true, "kinetic_energy": "Co 51%, O 28%", "motion": "shifts CoO₄ groups"}, {"frequency_cm-1": 184, "symmetry": "Bu (⊥ b)", "relative_intensity": 22, "raman_active": false, "kinetic_energy": "Sr 65%, Co 21%"}, {"frequency_cm-1": 191, "symmetry": "Bu (⊥ b)", "relative_intensity": 33, "raman_active": false, "kinetic_energy": "O 47%, Sr 36%, Co 16%"}, {"frequency_cm-1": 200, "symmetry": "Au (∥ b)", "relative_intensity": 16, "raman_active": false, "kinetic_energy": "O 64%, Co 18%, Sr 16%"}, {"frequency_cm-1": 204, "symmetry": "Ag", "relative_intensity": null, "raman_active": true, "kinetic_energy": "Sr 37%, O 35%, Co 26%", "motion": "shifts CoO₄ groups"}, {"frequency_cm-1": 217, "symmetry": "Bu (⊥ b)", "relative_intensity": 11, "raman_active": false, "kinetic_energy": "O 80%", "motion": "turns CoO₄ groups"}, {"frequency_cm-1": 220, "symmetry": "Ag", "relative_intensity": null, "raman_active": true, "kinetic_energy": "O 85%", "motion": "turns CoO₄ groups"}, {"frequency_cm-1": 221, "symmetry": "Bg", "relative_intensity": null, "raman_active": true, "kinetic_energy": "O 89%", "motion": "turns CoO₄ groups"}, {"frequency_cm-1": 258, "symmetry": "Au (∥ b)", "relative_intensity": 10, "raman_active": false, "kinetic_energy": "O 73%, Co 26%", "motion": "bends CoO₄ groups"}, {"frequency_cm-1": 283, "symmetry": "Bg", "relative_intensity": null, "raman_active": true, "kinetic_energy": "O 83%", "motion": "bends CoO₄ groups"}, {"frequency_cm-1": 285, "symmetry": "Au (∥ b)", "relative_intensity": 15, "raman_active": false, "kinetic_energy": "O 95%", "motion": "bends CoO₄ groups"}, {"frequency_cm-1": 311, "symmetry": "Ag", "relative_intensity": null, "raman_active": true, "kinetic_energy": "O 93%", "motion": "bends CoO₄ groups"}, {"frequency_cm-1": 313, "symmetry": "Bu (⊥ b)", "relative_intensity": 15, "raman_active": false, "kinetic_energy": "O 74%, Co 23%", "motion": "bends CoO₄ groups"}, {"frequency_cm-1": 318, "symmetry": "Bg", "relative_intensity": null, "raman_active": true, "kinetic_energy": "O 91%", "motion": "bends CoO₄ groups"}, {"frequency_cm-1": 330, "symmetry": "Bu (⊥ b)", "relative_intensity": 26, "raman_active": false, "kinetic_energy": "O 83%, Co 16%", "motion": "bends CoO₄ groups"}, {"frequency_cm-1": 347, "symmetry": "Ag", "relative_intensity": null, "raman_active": true, "kinetic_energy": "O 84%", "motion": "bends CoO₄ groups"}, {"frequency_cm-1": 385, "symmetry": "Ag", "relative_intensity": null, "raman_active": true, "kinetic_energy": "O 90%", "motion": "bends CoO₄ groups"}, {"frequency_cm-1": 397, "symmetry": "Bu (⊥ b)", "relative_intensity": 15, "raman_active": false, "kinetic_energy": "O 90%", "motion": "bends CoO₄ groups"}, {"frequency_cm-1": 614, "symmetry": "Au (∥ b)", "relative_intensity": 68, "raman_active": false, "kinetic_energy": "O 77%, Co 23%", "motion": "stretches Co–O antisymmetrically"}, {"frequency_cm-1": 616, "symmetry": "Bg", "relative_intensity": null, "raman_active": true, "kinetic_energy": "O 76%, Co 24%", "motion": "stretches Co–O antisymmetrically"}, {"frequency_cm-1": 643, "symmetry": "Bu (⊥ b)", "relative_intensity": 100, "raman_active": false, "kinetic_energy": "O 76%, Co 24%", "motion": "stretches Co–O antisymmetrically"}, {"frequency_cm-1": 646, "symmetry": "Ag", "relative_intensity": null, "raman_active": true, "kinetic_energy": "O 74%, Co 26%", "motion": "stretches Co–O antisymmetrically"}, {"frequency_cm-1": 659, "symmetry": "Ag", "relative_intensity": null, "raman_active": true, "kinetic_energy": "O 74%, Co 25%", "motion": "stretches Co–O antisymmetrically"}, {"frequency_cm-1": 670, "symmetry": "Bu (⊥ b)", "relative_intensity": 60, "raman_active": false, "kinetic_energy": "O 79%, Co 21%", "motion": "stretches Co–O antisymmetrically"}, {"frequency_cm-1": 697, "symmetry": "Ag", "relative_intensity": null, "raman_active": true, "kinetic_energy": "O 99%", "motion": "stretches Co–O symmetrically"}, {"frequency_cm-1": 704, "symmetry": "Bu (⊥ b)", "relative_intensity": 16, "raman_active": false, "kinetic_energy": "O 96%", "motion": "stretches Co–O"}]}}, "structure": {"cell": {"a": 5.803, "b": 5.835, "c": 7.318, "beta": 108.9}, "sites": [["Ba", "2e", 0.2086, 0.25, 0.428], ["Sr", "2e", 0.2988, 0.25, 0.961], ["Co", "2e", 0.7378, 0.25, 0.8078], ["O", "2e", 0.9116, 0.25, 0.0573], ["O", "2e", 0.9333, 0.25, 0.6614], ["O", "4f", 0.4695, 0.5119, 0.2428]], "relaxed_in": "r²SCAN+U (U = 2.3 eV on Co)", "starting_structure": "a calculated one from the Alexandria database"}, "ground_state": {"method": "r²SCAN+U", "program": "dft", "energy_above_hull_meV_per_atom": 50, "magnetic_order": "antiferromagnetic"}, "notes_on_the_results": {"notes": ["No line or strength counts as a value, since the structure is unstable.", "The Born charges, as means over directions and each element's atoms, are 2.89 for Ba, 2.28 for Sr, 2.01 for Co and −1.79 for O. A line's dipole needn't follow from the mean Born charges, since their principal values run from 2.48 to 3.67 for Ba, from 1.75 to 2.81 for Sr and from −3.00 to −1.21 for O.", "An imaginary frequency means that in r²SCAN+U the crystal would distort along that vibration. Moving the atoms along the vibration at 48i cm⁻¹ would lower the space group to P2_1."]}, "run_times": {"this_property": ["r²SCAN+U finite-difference Γ-point phonons with their ground state (28 atoms, 36 k-points, spin-polarised): 18 min on 16 vCPUs (Intel Xeon).", "r²SCAN+U single point with Berry-phase polarisation, 43 runs (28 atoms, 4×4×4 k-mesh, spin-polarised): 11 s to 2.1 min each on 16 vCPUs, summing to 60 min.", "HSE06 single point (28 atoms, 12 k-points, spin-polarised): 86 s on 16 vCPUs (Intel Xeon).", "HSE06 DFPT permittivity and Born charges with their ground state (28 atoms, 12 k-points, further k-points of its own for the field's response, spin-polarised): 22 min on 32 vCPUs (Intel Xeon).", "Together these used 33 vCPU-hours."]}}